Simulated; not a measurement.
{"formula": "Na2Cu3(SeO3)4·4H2O", "space_group": "P2_1/c", "property": "electric field gradients and quadrupole couplings", "method": {"name": "r²SCAN+U (U = 3 eV on Cu)", "program": "dft", "known_error": "In our tests on 74 crystals, none a known magnet or with a U, 83 quadrupole couplings lay typically 10% from the measured ones, but small ones can be far off, and in four salts with nearly degenerate d orbitals Fe's Mössbauer splittings were mostly 1.6 to 3 times too large."}, "notes": ["The gradients are for atoms at rest. Vzz is the tensor's principal value of largest size. A coupling is the size of eQVzz/h, for the isotope's tabulated quadrupole moment Q (Stone, IAEA, INDC(NDS)-0833, 2021). A site's number counts its element's sites in the structure's order.", "The gradients are those of the magnetic state, whose order, uneven filling of the orbitals or slight distortion can give a site a gradient or an asymmetry that the structure's symmetry forbids. Where it makes a site's atoms differ, the largest is given. An NQR line leaves out the hyperfine field of that order, which would split it.", "Our tests had no ²H. Where water or a CH₃, NH₃ or NH₄ group turns, a measured coupling is an average, and can be far smaller.", "The remaining notes are on the crystal's structure and ground state.", "In our tests on ten oxides and oxychlorides of divalent Cu, the gap in r²SCAN with a U missed measured ones by 0.4 eV on average, and was from 1.0 too narrow to 0.4 too wide.", "r²SCAN+U can choose the wrong magnetic order, or give one to a crystal that really has none."], "caution": "The crystal's structure or ground state is in some doubt; see the notes after the results.", "values": {"sites": {"Na": {"Vzz_1e21_V_per_m2": -0.47, "asymmetry": 0.27, "isotope": "23Na", "quadrupole_coupling_size_MHz": 1.19, "highest_NQR_line_MHz": 0.605}, "Cu1": {"Vzz_1e21_V_per_m2": -17.7, "asymmetry": 0.18, "Vzz_axis": "at 88° to its shortest bond (to O)", "isotope": "63Cu", "quadrupole_coupling_size_MHz": 94.0, "highest_NQR_line_MHz": 47.2}, "Cu2": {"Vzz_1e21_V_per_m2": -16.3, "asymmetry": 0.05, "Vzz_axis": "at 82° to its shortest bond (to O)", "isotope": "63Cu", "quadrupole_coupling_size_MHz": 86.9, "highest_NQR_line_MHz": 43.5}, "H1": {"Vzz_1e21_V_per_m2": 2.61, "asymmetry": 0.13, "isotope": "2H", "quadrupole_coupling_size_MHz": 0.18, "highest_NQR_line_MHz": 0.141}, "H2": {"Vzz_1e21_V_per_m2": 3.39, "asymmetry": 0.12, "isotope": "2H", "quadrupole_coupling_size_MHz": 0.234, "highest_NQR_line_MHz": 0.183}, "H3": {"Vzz_1e21_V_per_m2": 3.26, "asymmetry": 0.15, "isotope": "2H", "quadrupole_coupling_size_MHz": 0.226, "highest_NQR_line_MHz": 0.178}, "H4": {"Vzz_1e21_V_per_m2": 3.03, "asymmetry": 0.1, "isotope": "2H", "quadrupole_coupling_size_MHz": 0.209, "highest_NQR_line_MHz": 0.162}, "Se1": {"Vzz_1e21_V_per_m2": -35.2, "asymmetry": 0.06}, "Se2": {"Vzz_1e21_V_per_m2": -34.9, "asymmetry": 0.12}, "O1": {"Vzz_1e21_V_per_m2": 13.6, "asymmetry": 0.43, "isotope": "17O", "quadrupole_coupling_size_MHz": 8.39, "highest_NQR_line_MHz": 2.43}, "O2": {"Vzz_1e21_V_per_m2": 13.4, "asymmetry": 0.45, "isotope": "17O", "quadrupole_coupling_size_MHz": 8.27, "highest_NQR_line_MHz": 2.39}, "O3": {"Vzz_1e21_V_per_m2": 13.1, "asymmetry": 0.49, "isotope": "17O", "quadrupole_coupling_size_MHz": 8.1, "highest_NQR_line_MHz": 2.33}, "O4": {"Vzz_1e21_V_per_m2": 14.3, "asymmetry": 0.23, "isotope": "17O", "quadrupole_coupling_size_MHz": 8.84, "highest_NQR_line_MHz": 2.62}, "O5": {"Vzz_1e21_V_per_m2": -11.5, "asymmetry": 0.68, "isotope": "17O", "quadrupole_coupling_size_MHz": 7.1, "highest_NQR_line_MHz": 1.98}, "O6": {"Vzz_1e21_V_per_m2": -13.2, "asymmetry": 0.77, "isotope": "17O", "quadrupole_coupling_size_MHz": 8.18, "highest_NQR_line_MHz": 2.25}, "O7": {"Vzz_1e21_V_per_m2": 13.3, "asymmetry": 0.46, "isotope": "17O", "quadrupole_coupling_size_MHz": 8.22, "highest_NQR_line_MHz": 2.38}, "O8": {"Vzz_1e21_V_per_m2": 14.0, "asymmetry": 0.41, "isotope": "17O", "quadrupole_coupling_size_MHz": 8.64, "highest_NQR_line_MHz": 2.52}}}, "structure": {"cell": {"a": 5.221, "b": 8.935, "c": 15.778, "beta": 92.32}, "sites": [["Na", "4e", 0.2587, 0.1409, 0.5405], ["Cu", "2a", 0, 0, 0], ["Cu", "4e", 0.2989, 0.0675, 0.3292], ["H", "4e", 0.2062, 0.073, 0.1374], ["H", "4e", 0.2747, 0.7186, 0.9078], ["H", "4e", 0.3838, 0.7549, 0.8192], ["H", "4e", 0.446, 0.0252, 0.0865], ["Se", "4e", 0.2021, 0.7154, 0.0969], ["Se", "4e", 0.2082, 0.0417, 0.7741], ["O", "4e", 0.0088, 0.0677, 0.4052], ["O", "4e", 0.0734, 0.0587, 0.2275], ["O", "4e", 0.1261, 0.7076, 0.4993], ["O", "4e", 0.2668, 0.0581, 0.8791], ["O", "4e", 0.2775, 0.0756, 0.0794], ["O", "4e", 0.3715, 0.6752, 0.8618], ["O", "4e", 0.4163, 0.599, 0.2472], ["O", "4e", 0.4704, 0.6192, 0.0725]], "relaxed_in": "r²SCAN+U (U = 3 eV on Cu)", "starting_structure": "a measured one from the Crystallography Open Database"}, "ground_state": {"method": "r²SCAN+U", "program": "dft", "energy_above_hull_meV_per_atom": 0, "magnetic_order": "antiferromagnetic"}, "notes_on_the_results": {"notes": ["By Löwdin's projections, Cu1's d orbitals hold 9.23 electrons, and dxy + dx²−y² − (dxz + dyz)/2 − dz² is −0.69, with z along the axis of Vzz; Cu2's d orbitals hold 9.25 electrons, and dxy + dx²−y² − (dxz + dyz)/2 − dz² is −0.67, with z along the axis of Vzz. These counts move charge from anions to cations, so they compare only between sites with like neighbours, and to about 0.03 electron. A positive imbalance makes Vzz more positive, but uneven p orbitals, which aren't counted, often outweigh it.", "The remaining notes are on the crystal's structure and ground state.", "The electrons with a U may settle in several states, and this is the lowest that a search found in this cell."]}, "run_times": {"this_property": ["r²SCAN+U single point with electric field gradients (132 atoms, 32 k-points, spin-polarised): 6.8 min on 32 vCPUs (AMD EPYC).", "r²SCAN+U single point (132 atoms, 32 k-points, spin-polarised): 10 min on 32 vCPUs (AMD EPYC).", "Together these used 9.1 vCPU-hours."]}}